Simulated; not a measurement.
{"series": "on β-Si₃N₄(0001) with 6.0 NH₂ and 6.0 NH per nm²: first GaMe₃ binds at N–H and loses Me as CH₄; then NH₃ replaces the grafted group's Me with NH₂, releasing CH₄ (twice); and in this step AlL₃ binds at the grafted group's N–H and loses L as HL", "what_changes": "the ligand L", "about": "These values are gathered from the members' own records, and the series may have further members that aren't given here. A pair of members is compared in the methods that have both. The methods disagree on it if two put it in opposite orders, each by more than any stated margin, and it's otherwise too close to tell if one is within that margin. Signs are counted likewise. A percentage is null where the mean size is within the margin. Agreement between methods doesn't show that they're right.", "quantities": [{"quantity": "the barrier from the lowest earlier minimum on the surface to the saddle, in eV", "methods_and_checks": ["Plane-wave PAW DFT on slabs in VASP 6.6.1, with no zero-point terms. A learned potential proposed the structures, r²SCAN+rVV10 converged them, and any other method is a single point on those. This sort of step missed our check against measurements. Against 4 measured apparent activation energies, of silanes with silica's OH and of water with Al–CH₃, with zero-point terms added, r²SCAN+rVV10 was off by 0.27 eV on average (31% of their mean size), and too low in 2. On the same structures the error was 0.26 eV (30%) in HSE06-D3(BJ), 0.28 eV (33%) in rev-vdW-DF2, 0.48 eV (56%) in RPBE. Of 5 differences over 0.3 eV between those cases, r²SCAN+rVV10 had the right sign in 3, and was off by 0.45 eV (55%) on average. One reference was measured in supercritical CO₂, and one is our slope through two measured rates. No barrier of a metal precursor, or on a nitride, was checked. As a rough test of energies, one molecule's ligand exchanges in r²SCAN+rVV10 released this share of a whole cycle's measured heat, which includes the film's condensation: 72% for Al₂O₃. These checks, and any counts of repeated searches, are from calculations in our DFT code, another code. On our DFT code's structures for 81 cases, VASP's barriers and energies differed from that code's by a mean 0.016 eV in r²SCAN+rVV10 (1.4% of their mean size), by 0.009 eV or less in HSE06-D3(BJ) and RPBE (under 1%), and by 0.031 eV in rev-vdW-DF2 (3%). In the 38 quickest of 64 cases that were repeated whole, r²SCAN+rVV10's values differed by a median 0.013 eV (1%). But three of those searches ended with another path or site, and had values up to fourfold, or 1.5 eV, apart. RPBE has no dispersion term, so can put a state that dispersion binds, as it does a large adsorbed molecule, far too high. The methods' agreement is therefore also counted without it."], "members": [{"member": "Cl (monomer)", "note": "Its own record lists a doubt. Its largest rise ends at a product far above its lowest. In such a lowest product the bridging N usually keeps both its H atoms, and the graft can gain a further bond to the surface, which the value includes.", "r²SCAN+rVV10": 0.6, "HSE06-D3(BJ)": 0.68, "rev-vdW-DF2": 0.53, "RPBE": 0.07}, {"member": "Me (monomer)", "note": "In such a lowest product the bridging N usually keeps both its H atoms, and the graft can gain a further bond to the surface, which the value includes.", "r²SCAN+rVV10": 1.49, "HSE06-D3(BJ)": 1.57, "rev-vdW-DF2": 1.44, "RPBE": 1.41}], "agreement": {"margin": 0.03, "all methods but RPBE": {"on_each_member's_sign": {"agree": 2, "disagree": 0}, "on_each_pair's_order": {"agree": 1, "disagree": 0}}, "all methods": {"on_each_member's_sign": {"agree": 2, "disagree": 0}, "on_each_pair's_order": {"agree": 1, "disagree": 0}}, "HSE06-D3(BJ) against r²SCAN+rVV10": {"on_each_member's_sign": {"agree": 2, "disagree": 0}, "on_each_pair's_order": {"agree": 1, "disagree": 0}, "mean_difference": 0.08, "mean_absolute_difference_as_percent_of_the_mean_size": 7.7, "mean_absolute_difference_in_changes_between_members_as_percent_of_their_mean_size": 0.0}, "rev-vdW-DF2 against r²SCAN+rVV10": {"on_each_member's_sign": {"agree": 2, "disagree": 0}, "on_each_pair's_order": {"agree": 1, "disagree": 0}, "mean_difference": -0.06, "mean_absolute_difference_as_percent_of_the_mean_size": 5.7, "mean_absolute_difference_in_changes_between_members_as_percent_of_their_mean_size": 2.2}, "RPBE against r²SCAN+rVV10": {"on_each_member's_sign": {"agree": 2, "disagree": 0}, "on_each_pair's_order": {"agree": 1, "disagree": 0}, "mean_difference": -0.305, "mean_absolute_difference_as_percent_of_the_mean_size": 29.2, "mean_absolute_difference_in_changes_between_members_as_percent_of_their_mean_size": 50.6}}}, {"quantity": "the largest rise on the whole way from the reactants to the products, any desorption included, in eV", "methods_and_checks": ["Plane-wave PAW DFT on slabs in VASP 6.6.1, with no zero-point terms. A learned potential proposed the structures, r²SCAN+rVV10 converged them, and any other method is a single point on those. This sort of step missed our check against measurements. Against 4 measured apparent activation energies, of silanes with silica's OH and of water with Al–CH₃, with zero-point terms added, r²SCAN+rVV10 was off by 0.27 eV on average (31% of their mean size), and too low in 2. On the same structures the error was 0.26 eV (30%) in HSE06-D3(BJ), 0.28 eV (33%) in rev-vdW-DF2, 0.48 eV (56%) in RPBE. Of 5 differences over 0.3 eV between those cases, r²SCAN+rVV10 had the right sign in 3, and was off by 0.45 eV (55%) on average. One reference was measured in supercritical CO₂, and one is our slope through two measured rates. No barrier of a metal precursor, or on a nitride, was checked. As a rough test of energies, one molecule's ligand exchanges in r²SCAN+rVV10 released this share of a whole cycle's measured heat, which includes the film's condensation: 72% for Al₂O₃. These checks, and any counts of repeated searches, are from calculations in our DFT code, another code. On our DFT code's structures for 81 cases, VASP's barriers and energies differed from that code's by a mean 0.016 eV in r²SCAN+rVV10 (1.4% of their mean size), by 0.009 eV or less in HSE06-D3(BJ) and RPBE (under 1%), and by 0.031 eV in rev-vdW-DF2 (3%). In the 38 quickest of 64 cases that were repeated whole, r²SCAN+rVV10's values differed by a median 0.013 eV (1%). But three of those searches ended with another path or site, and had values up to fourfold, or 1.5 eV, apart. RPBE has no dispersion term, so can put a state that dispersion binds, as it does a large adsorbed molecule, far too high. The methods' agreement is therefore also counted without it."], "members": [{"member": "Cl (monomer)", "note": "Its own record lists a doubt. Its largest rise ends at a product far above its lowest. In such a lowest product the bridging N usually keeps both its H atoms, and the graft can gain a further bond to the surface, which the value includes.", "r²SCAN+rVV10": 2.16, "HSE06-D3(BJ)": 2.17, "rev-vdW-DF2": 1.92, "RPBE": 1.45}, {"member": "Me (monomer)", "note": "In such a lowest product the bridging N usually keeps both its H atoms, and the graft can gain a further bond to the surface, which the value includes.", "r²SCAN+rVV10": 1.49, "HSE06-D3(BJ)": 1.57, "rev-vdW-DF2": 1.44, "RPBE": 1.41}], "agreement": {"margin": 0.03, "all methods but RPBE": {"on_each_member's_sign": {"agree": 2, "disagree": 0}, "on_each_pair's_order": {"agree": 1, "disagree": 0}}, "all methods": {"on_each_member's_sign": {"agree": 2, "disagree": 0}, "on_each_pair's_order": {"agree": 1, "disagree": 0}}, "HSE06-D3(BJ) against r²SCAN+rVV10": {"on_each_member's_sign": {"agree": 2, "disagree": 0}, "on_each_pair's_order": {"agree": 1, "disagree": 0}, "mean_difference": 0.045, "mean_absolute_difference_as_percent_of_the_mean_size": 2.5, "mean_absolute_difference_in_changes_between_members_as_percent_of_their_mean_size": 10.4}, "rev-vdW-DF2 against r²SCAN+rVV10": {"on_each_member's_sign": {"agree": 2, "disagree": 0}, "on_each_pair's_order": {"agree": 1, "disagree": 0}, "mean_difference": -0.145, "mean_absolute_difference_as_percent_of_the_mean_size": 7.9, "mean_absolute_difference_in_changes_between_members_as_percent_of_their_mean_size": 28.4}, "RPBE against r²SCAN+rVV10": {"on_each_member's_sign": {"agree": 2, "disagree": 0}, "on_each_pair's_order": {"agree": 1, "disagree": 0}, "mean_difference": -0.395, "mean_absolute_difference_as_percent_of_the_mean_size": 21.6, "mean_absolute_difference_in_changes_between_members_as_percent_of_their_mean_size": 94.0}}}, {"quantity": "the saddle's energy from the gas, in eV", "methods_and_checks": ["Plane-wave PAW DFT on slabs in VASP 6.6.1, with no zero-point terms. A learned potential proposed the structures, r²SCAN+rVV10 converged them, and any other method is a single point on those. This sort of step missed our check against measurements. Against 4 measured apparent activation energies, of silanes with silica's OH and of water with Al–CH₃, with zero-point terms added, r²SCAN+rVV10 was off by 0.27 eV on average (31% of their mean size), and too low in 2. On the same structures the error was 0.26 eV (30%) in HSE06-D3(BJ), 0.28 eV (33%) in rev-vdW-DF2, 0.48 eV (56%) in RPBE. Of 5 differences over 0.3 eV between those cases, r²SCAN+rVV10 had the right sign in 3, and was off by 0.45 eV (55%) on average. One reference was measured in supercritical CO₂, and one is our slope through two measured rates. No barrier of a metal precursor, or on a nitride, was checked. As a rough test of energies, one molecule's ligand exchanges in r²SCAN+rVV10 released this share of a whole cycle's measured heat, which includes the film's condensation: 72% for Al₂O₃. These checks, and any counts of repeated searches, are from calculations in our DFT code, another code. On our DFT code's structures for 81 cases, VASP's barriers and energies differed from that code's by a mean 0.016 eV in r²SCAN+rVV10 (1.4% of their mean size), by 0.009 eV or less in HSE06-D3(BJ) and RPBE (under 1%), and by 0.031 eV in rev-vdW-DF2 (3%). In the 38 quickest of 64 cases that were repeated whole, r²SCAN+rVV10's values differed by a median 0.013 eV (1%). But three of those searches ended with another path or site, and had values up to fourfold, or 1.5 eV, apart. RPBE has no dispersion term, so can put a state that dispersion binds, as it does a large adsorbed molecule, far too high. The methods' agreement is therefore also counted without it."], "members": [{"member": "Cl (monomer)", "note": "Its own record lists a doubt. Its largest rise ends at a product far above its lowest. In such a lowest product the bridging N usually keeps both its H atoms, and the graft can gain a further bond to the surface, which the value includes.", "r²SCAN+rVV10": -2.26, "HSE06-D3(BJ)": -2.29, "rev-vdW-DF2": -2.07, "RPBE": -1.36}, {"member": "Me (monomer)", "note": "In such a lowest product the bridging N usually keeps both its H atoms, and the graft can gain a further bond to the surface, which the value includes.", "r²SCAN+rVV10": -0.37, "HSE06-D3(BJ)": -0.32, "rev-vdW-DF2": -0.24, "RPBE": 0.52}], "agreement": {"margin": 0.03, "all methods but RPBE": {"on_each_member's_sign": {"agree": 2, "disagree": 0}, "on_each_pair's_order": {"agree": 1, "disagree": 0}}, "all methods": {"on_each_member's_sign": {"agree": 1, "disagree": 1}, "on_each_pair's_order": {"agree": 1, "disagree": 0}}, "HSE06-D3(BJ) against r²SCAN+rVV10": {"on_each_member's_sign": {"agree": 2, "disagree": 0}, "on_each_pair's_order": {"agree": 1, "disagree": 0}, "mean_difference": 0.01, "mean_absolute_difference_as_percent_of_the_mean_size": 3.0, "mean_absolute_difference_in_changes_between_members_as_percent_of_their_mean_size": 4.2}, "rev-vdW-DF2 against r²SCAN+rVV10": {"on_each_member's_sign": {"agree": 2, "disagree": 0}, "on_each_pair's_order": {"agree": 1, "disagree": 0}, "mean_difference": 0.16, "mean_absolute_difference_as_percent_of_the_mean_size": 12.2, "mean_absolute_difference_in_changes_between_members_as_percent_of_their_mean_size": 3.2}, "RPBE against r²SCAN+rVV10": {"on_each_member's_sign": {"agree": 1, "disagree": 1}, "on_each_pair's_order": {"agree": 1, "disagree": 0}, "mean_difference": 0.895, "mean_absolute_difference_as_percent_of_the_mean_size": 68.1, "mean_absolute_difference_in_changes_between_members_as_percent_of_their_mean_size": 0.5}}}, {"quantity": "the adsorption energy, in eV", "methods_and_checks": ["Plane-wave PAW DFT on slabs in VASP 6.6.1, with no zero-point terms. A learned potential proposed the structures, r²SCAN+rVV10 converged them, and any other method is a single point on those. This sort of step missed our check against measurements. Against 4 measured apparent activation energies, of silanes with silica's OH and of water with Al–CH₃, with zero-point terms added, r²SCAN+rVV10 was off by 0.27 eV on average (31% of their mean size), and too low in 2. On the same structures the error was 0.26 eV (30%) in HSE06-D3(BJ), 0.28 eV (33%) in rev-vdW-DF2, 0.48 eV (56%) in RPBE. Of 5 differences over 0.3 eV between those cases, r²SCAN+rVV10 had the right sign in 3, and was off by 0.45 eV (55%) on average. One reference was measured in supercritical CO₂, and one is our slope through two measured rates. No barrier of a metal precursor, or on a nitride, was checked. As a rough test of energies, one molecule's ligand exchanges in r²SCAN+rVV10 released this share of a whole cycle's measured heat, which includes the film's condensation: 72% for Al₂O₃. These checks, and any counts of repeated searches, are from calculations in our DFT code, another code. On our DFT code's structures for 81 cases, VASP's barriers and energies differed from that code's by a mean 0.016 eV in r²SCAN+rVV10 (1.4% of their mean size), by 0.009 eV or less in HSE06-D3(BJ) and RPBE (under 1%), and by 0.031 eV in rev-vdW-DF2 (3%). In the 38 quickest of 64 cases that were repeated whole, r²SCAN+rVV10's values differed by a median 0.013 eV (1%). But three of those searches ended with another path or site, and had values up to fourfold, or 1.5 eV, apart. RPBE has no dispersion term, so can put a state that dispersion binds, as it does a large adsorbed molecule, far too high. The methods' agreement is therefore also counted without it."], "members": [{"member": "Cl (monomer)", "note": "Its own record lists a doubt. Its largest rise ends at a product far above its lowest. In such a lowest product the bridging N usually keeps both its H atoms, and the graft can gain a further bond to the surface, which the value includes.", "r²SCAN+rVV10": -2.86, "HSE06-D3(BJ)": -2.97, "rev-vdW-DF2": -2.6, "RPBE": -1.43}, {"member": "Me (monomer)", "note": "In such a lowest product the bridging N usually keeps both its H atoms, and the graft can gain a further bond to the surface, which the value includes.", "r²SCAN+rVV10": -1.86, "HSE06-D3(BJ)": -1.89, "rev-vdW-DF2": -1.67, "RPBE": -0.88}], "agreement": {"margin": 0.03, "all methods but RPBE": {"on_each_member's_sign": {"agree": 2, "disagree": 0}, "on_each_pair's_order": {"agree": 1, "disagree": 0}}, "all methods": {"on_each_member's_sign": {"agree": 2, "disagree": 0}, "on_each_pair's_order": {"agree": 1, "disagree": 0}}, "HSE06-D3(BJ) against r²SCAN+rVV10": {"on_each_member's_sign": {"agree": 2, "disagree": 0}, "on_each_pair's_order": {"agree": 1, "disagree": 0}, "mean_difference": -0.07, "mean_absolute_difference_as_percent_of_the_mean_size": 3.0, "mean_absolute_difference_in_changes_between_members_as_percent_of_their_mean_size": 8.0}, "rev-vdW-DF2 against r²SCAN+rVV10": {"on_each_member's_sign": {"agree": 2, "disagree": 0}, "on_each_pair's_order": {"agree": 1, "disagree": 0}, "mean_difference": 0.225, "mean_absolute_difference_as_percent_of_the_mean_size": 9.5, "mean_absolute_difference_in_changes_between_members_as_percent_of_their_mean_size": 7.0}, "RPBE against r²SCAN+rVV10": {"on_each_member's_sign": {"agree": 2, "disagree": 0}, "on_each_pair's_order": {"agree": 1, "disagree": 0}, "mean_difference": 1.21, "mean_absolute_difference_as_percent_of_the_mean_size": 51.1, "mean_absolute_difference_in_changes_between_members_as_percent_of_their_mean_size": 45.0}}}, {"quantity": "the reaction energy, in eV", "methods_and_checks": ["Plane-wave PAW DFT on slabs in VASP 6.6.1, with no zero-point terms. A learned potential proposed the structures, r²SCAN+rVV10 converged them, and any other method is a single point on those. This sort of step missed our check against measurements. Against 4 measured apparent activation energies, of silanes with silica's OH and of water with Al–CH₃, with zero-point terms added, r²SCAN+rVV10 was off by 0.27 eV on average (31% of their mean size), and too low in 2. On the same structures the error was 0.26 eV (30%) in HSE06-D3(BJ), 0.28 eV (33%) in rev-vdW-DF2, 0.48 eV (56%) in RPBE. Of 5 differences over 0.3 eV between those cases, r²SCAN+rVV10 had the right sign in 3, and was off by 0.45 eV (55%) on average. One reference was measured in supercritical CO₂, and one is our slope through two measured rates. No barrier of a metal precursor, or on a nitride, was checked. As a rough test of energies, one molecule's ligand exchanges in r²SCAN+rVV10 released this share of a whole cycle's measured heat, which includes the film's condensation: 72% for Al₂O₃. These checks, and any counts of repeated searches, are from calculations in our DFT code, another code. On our DFT code's structures for 81 cases, VASP's barriers and energies differed from that code's by a mean 0.016 eV in r²SCAN+rVV10 (1.4% of their mean size), by 0.009 eV or less in HSE06-D3(BJ) and RPBE (under 1%), and by 0.031 eV in rev-vdW-DF2 (3%). In the 38 quickest of 64 cases that were repeated whole, r²SCAN+rVV10's values differed by a median 0.013 eV (1%). But three of those searches ended with another path or site, and had values up to fourfold, or 1.5 eV, apart. RPBE has no dispersion term, so can put a state that dispersion binds, as it does a large adsorbed molecule, far too high. The methods' agreement is therefore also counted without it."], "members": [{"member": "Cl (monomer)", "note": "Its own record lists a doubt. Its largest rise ends at a product far above its lowest. In such a lowest product the bridging N usually keeps both its H atoms, and the graft can gain a further bond to the surface, which the value includes.", "r²SCAN+rVV10": -1.5, "HSE06-D3(BJ)": -1.61, "rev-vdW-DF2": -1.38, "RPBE": -1.11}, {"member": "Me (monomer)", "note": "In such a lowest product the bridging N usually keeps both its H atoms, and the graft can gain a further bond to the surface, which the value includes.", "r²SCAN+rVV10": -2.77, "HSE06-D3(BJ)": -2.76, "rev-vdW-DF2": -2.6, "RPBE": -2.3}], "agreement": {"margin": 0.03, "all methods but RPBE": {"on_each_member's_sign": {"agree": 2, "disagree": 0}, "on_each_pair's_order": {"agree": 1, "disagree": 0}}, "all methods": {"on_each_member's_sign": {"agree": 2, "disagree": 0}, "on_each_pair's_order": {"agree": 1, "disagree": 0}}, "HSE06-D3(BJ) against r²SCAN+rVV10": {"on_each_member's_sign": {"agree": 2, "disagree": 0}, "on_each_pair's_order": {"agree": 1, "disagree": 0}, "mean_difference": -0.05, "mean_absolute_difference_as_percent_of_the_mean_size": 2.8, "mean_absolute_difference_in_changes_between_members_as_percent_of_their_mean_size": 9.4}, "rev-vdW-DF2 against r²SCAN+rVV10": {"on_each_member's_sign": {"agree": 2, "disagree": 0}, "on_each_pair's_order": {"agree": 1, "disagree": 0}, "mean_difference": 0.145, "mean_absolute_difference_as_percent_of_the_mean_size": 6.8, "mean_absolute_difference_in_changes_between_members_as_percent_of_their_mean_size": 3.9}, "RPBE against r²SCAN+rVV10": {"on_each_member's_sign": {"agree": 2, "disagree": 0}, "on_each_pair's_order": {"agree": 1, "disagree": 0}, "mean_difference": 0.43, "mean_absolute_difference_as_percent_of_the_mean_size": 20.1, "mean_absolute_difference_in_changes_between_members_as_percent_of_their_mean_size": 6.3}}}]}